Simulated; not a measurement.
{"film": "amorphous In–Ga–Zn oxide (In:Ga:Zn = 5:1:3)", "defect": "one added H", "method": "Plane-wave PAW DFT in VASP 6.6.1, with the potentials In_d, Ga_d_GW, Zn, O and H, at 450 eV, in a periodic amorphous cell of about 72 metal atoms, made self-consistent at the one k-point (¼, ¼, ¼). Each run begins with a rough one in PBEsol, which in a charged cell gives a BRMIX warning, as it starts from neutral atoms. Every run is a single point at a structure that r²SCAN relaxed in our DFT code, in a cell that a learned potential had quenched. A defect's structure is a minimum from a search about one site. It needn't be the lowest there, nor its charge the stable one. The cell has one defect for about 100 O, and a uniform background cancels any charge. Its O are matched to the perfect film's by the least movement, which also names any vacant site, and a distance from the defect is from the nearest of that site and its H. The O K edge is the absorption of X-rays by one O's 1s electron, in the dipole approximation, as the mean of three polarisations. The cell is made self-consistent, without spin, with a whole 1s electron or half of one taken from that O and from the cell, in the meta-GGA r²SCAN or LAK. With that density held, the empty levels are found at four special k-points. A line's energy is its level, plus the cost in total energy of the whole hole in the same functional, plus one constant for each method, which puts crystalline ZnO's highest peak at 537.6 eV, the median of seven published spectra, which span 1.1 eV. Lines are Gaussians, 1 eV wide at half height, and there are no vibrations or excitations of a second electron. Everything is for 528 to 548 eV. The edge is where the cross-section first reaches 0.25 Mb, the mean energy is weighted by it, and a peak is a maximum that stands out by 3% of the highest. An initial-state shift is the depth of r²SCAN's 1s level with no hole, less the mean in the perfect cell. For that, the levels of the half of the atoms that lie furthest from the defect are aligned with the perfect cell's. The O is the hydroxyl's, or at a vacancy the one within 4 Å whose level the vacancy changes most, up or down. It's compared with the O at the same site of the perfect film. A film's spectrum would be the mean over all its O. The initial-state shifts aren't corrected for the charged defect's periodic images or background. In, Ga and Zn count as bonded to O within 2.65, 2.35 and 2.5 Å, and to H within 2.45, 2.2 and 2.25, and H to O within 1.3.", "film's_making": "The film is modelled by 6 cubic, periodic and stoichiometric cells of 168 atoms, with no surface and no hydrogen of their own. A learned potential cooled each from a melt, at 10 K/ps from 1,900 to 700 K, at no pressure. 2 more of this film's cells were dropped for beginning to crystallise. r²SCAN relaxed the cells to zero pressure, though a cube keeps a shear stress of about 1 GPa, and aged them: it put a vacancy (neutral, and +2) or a proton at each O, or a hydride beside each metal atom, relaxed, undid that and relaxed again, and kept any form that was over 0.04 eV lower with no O–O or metal–metal bond. A wider search can still find lower ones. A sputtered or ALD film isn't made so, and its structure may differ.", "known_errors": "At three sites in r²SCAN with a whole hole, a 3×3×3 mesh in place of the four k-points changed the cross-section by 1% on average, and moved the edge and peaks by at most 0.1 eV, though a faint peak can come or go. No larger cell was tried, and no second code has repeated a spectrum.", "lab_check": "Six measured peaks of crystalline β-Ga₂O₃, In₂O₃ and Mg(OH)₂ were compared with our nearest ones. On the scale that we had fixed beforehand, from the highest peaks of ZnO and MgO, r²SCAN's with a whole hole were 1.0 eV off on average, or 30% of the peaks' spacing, which misses our bar of 15%. That matched different peaks of MgO, so after seeing the spectra we set the scale here on ZnO alone. On it the miss is 0.5 eV (15%) with a whole hole in either functional, which is no fresh test. Half a hole does as well on the oxides, but gives no separate first peak in the hydroxide. The heights weren't checked, and we found no measured spectrum of a film like these or of a defect.", "series": "O K edges: added H atoms in amorphous In–Ga–Zn oxide (In:Ga:Zn = 5:1:3)", "cell": {"name": "cell 4, site 101", "atoms_with_no_defect": "In40 Ga8 Zn24 O96", "side_Å": 13.02, "film's_density_g/cm³": 6.31}, "charge": "+1", "hydrogen_is": "a hydroxyl", "atoms_within_4_Å_of_the_defect_or_described_below,_by_their_numbers_in_this_cell,_xyz_in_Å": "H 168: 0.00 0.00 0.00; O 85: 0.43 0.77 0.47; O 101: -0.56 -1.42 -0.39; Zn 62: 0.56 -0.48 2.04; Ga 45: 0.17 -1.27 -2.20; In 21: -0.56 2.62 -0.08; In 29: -2.56 -0.57 -0.62; In 26: 2.41 0.99 -0.68; O 94: 1.64 -0.19 -2.21; O 142: -2.33 1.50 0.61; O 121: 2.95 -0.59 0.71; O 152: -1.45 -0.68 -2.73; O 146: 0.75 -2.40 2.17; In 13: -0.29 -3.31 0.52; O 114: 1.40 2.89 -1.04; O 117: -1.02 -0.11 3.24; Zn 59: -2.63 0.44 2.36; O 93: 1.62 0.80 3.10; O 147: -1.20 2.63 -2.12; O 95: -3.47 -0.99 1.22; Zn 69: -2.15 1.17 -3.02", "about_this_form": ["This form is a minimum in r²SCAN, but not in HSE06. Relaxing it in HSE06 in our DFT code led to another structure, with a move of 0.5 Å. All values here, HSE06's included, are at r²SCAN's structure."], "O": "atom 85", "is": "a hydroxyl's O", "neighbours_(and_how_many_O_each_metal_has)": "Zn at 2.01 Å (4 O), In at 2.17 Å (5 O), In at 2.30 Å (6 O); H at 1.002 Å", "from_the_defect_Å": 1.0, "in_the_perfect_film": "Zn at 1.90 Å (5 O), In at 2.02 Å (5 O), In at 2.14 Å (6 O)", "moved_from_there_Å": 0.18, "initial-state_shift_in_r²SCAN_eV": 0.83, "of_which_the_change_from_the_perfect_film_eV": 1.59, "absorption_in_the_perfect_film": {"cross-section_in_Mb_at_every_0.5_eV_from_528_eV": {"r²SCAN, whole hole": "0.00 0.00 0.00 0.01 0.05 0.12 0.25 0.39 0.47 0.48 0.46 0.53 0.72 0.78 0.71 0.70 0.68 0.71 0.76 0.73 0.67 0.66 0.64 0.62 0.62 0.61 0.55 0.48 0.41 0.37 0.35 0.36 0.40 0.43 0.44 0.43 0.41 0.39 0.37 0.34 0.32", "r²SCAN, half a hole": "0.00 0.00 0.01 0.04 0.10 0.20 0.32 0.43 0.49 0.46 0.45 0.56 0.71 0.74 0.76 0.73 0.73 0.81 0.86 0.86 0.84 0.81 0.77 0.80 0.80 0.74 0.67 0.56 0.49 0.46 0.44 0.45 0.47 0.50 0.52 0.51 0.49 0.45 0.42 0.37 0.39", "LAK, whole hole": "0.00 0.00 0.00 0.02 0.06 0.14 0.27 0.39 0.46 0.46 0.44 0.53 0.73 0.77 0.68 0.67 0.66 0.68 0.72 0.69 0.65 0.64 0.63 0.61 0.61 0.60 0.53 0.47 0.40 0.36 0.34 0.35 0.39 0.42 0.43 0.42 0.40 0.39 0.37 0.33 0.32"}, "peaks_in_eV_(and_Mb)": {"r²SCAN, whole hole": "532.3 (0.49), 534.3 (0.78), 537.0 (0.76), 545.1 (0.44)", "r²SCAN, half a hole": "532.0 (0.49), 535.0 (0.76), 537.1 (0.86), 539.8 (0.81), 545.0 (0.52)", "LAK, whole hole": "532.2 (0.47), 534.3 (0.78), 537.0 (0.72), 545.1 (0.43)"}, "edge_eV": {"r²SCAN, whole hole": 530.99, "r²SCAN, half a hole": 530.71, "LAK, whole hole": 530.92}, "mean_energy_eV": {"r²SCAN, whole hole": 538.69, "r²SCAN, half a hole": 538.83, "LAK, whole hole": 538.65}}, "absorption_with_the_defect": {"cross-section_in_Mb_at_every_0.5_eV_from_528_eV": {"r²SCAN, whole hole": "0.00 0.00 0.00 0.00 0.00 0.00 0.00 0.01 0.03 0.09 0.21 0.37 0.49 0.54 0.58 0.78 0.92 0.82 0.75 0.76 0.75 0.84 1.04 1.35 1.49 1.25 0.98 0.79 0.66 0.55 0.47 0.41 0.34 0.28 0.24 0.25 0.28 0.29 0.31 0.31 0.31", "r²SCAN, half a hole": "0.00 0.00 0.00 0.00 0.00 0.00 0.00 0.02 0.06 0.14 0.26 0.36 0.42 0.41 0.47 0.66 0.82 0.81 0.78 0.70 0.67 0.72 0.78 0.90 1.13 1.33 1.38 1.40 1.33 1.07 0.87 0.68 0.50 0.38 0.35 0.36 0.37 0.37 0.36 0.35 0.36", "LAK, whole hole": "0.00 0.00 0.00 0.00 0.00 0.00 0.00 0.01 0.03 0.08 0.20 0.35 0.48 0.53 0.55 0.73 0.91 0.85 0.75 0.75 0.75 0.82 1.01 1.31 1.47 1.22 0.98 0.80 0.66 0.55 0.46 0.41 0.35 0.28 0.24 0.25 0.27 0.28 0.29 0.31 0.31"}, "peaks_in_eV_(and_Mb)": {"r²SCAN, whole hole": "536.0 (0.92), 539.9 (1.50)", "r²SCAN, half a hole": "536.1 (0.83), 541.6 (1.40)", "LAK, whole hole": "536.1 (0.92), 539.9 (1.47)"}, "edge_eV": {"r²SCAN, whole hole": 533.12, "r²SCAN, half a hole": 532.97, "LAK, whole hole": 533.17}, "mean_energy_eV": {"r²SCAN, whole hole": 539.52, "r²SCAN, half a hole": 540.16, "LAK, whole hole": 539.54}}, "change_from_the_perfect_film_eV": {"edge": {"r²SCAN, whole hole": 2.13, "r²SCAN, half a hole": 2.26, "LAK, whole hole": 2.25}, "mean energy": {"r²SCAN, whole hole": 0.83, "r²SCAN, half a hole": 1.33, "LAK, whole hole": 0.88}}, "run_times": ["r²SCAN ground state, with core levels and field gradients, in VASP, 2 runs (168 to 169 atoms): 646 to 803 s each on 16 vCPUs (AMD EPYC).", "r²SCAN single point with a core hole, and its absorption at that density, in VASP, 2 runs (168 to 169 atoms): 1,399 to 1,837 s each on 16 vCPUs (AMD EPYC, Intel Xeon).", "r²SCAN single point with half a core hole, and its absorption at that density, in VASP, 2 runs (168 to 169 atoms): 2,082 to 2,539 s each on 16 vCPUs (AMD EPYC, Intel Xeon).", "LAK single point with a core hole, and its absorption at that density, in VASP, 2 runs (168 to 169 atoms): 1,837 to 2,266 s each on 16 vCPUs (AMD EPYC, Intel Xeon).", "LAK ground state, with core levels and field gradients, in VASP, 2 runs (168 to 169 atoms): 756 to 1,178 s each on 16 vCPUs (AMD EPYC, Intel Xeon)."]}